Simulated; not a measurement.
{"material": "amorphous Al₇₄La₁₇Si₉ oxide", "family": "amorphous high-κ oxides", "design": {"base": "Al", "second": "La", "second_percent": 17, "third": "Si", "third_percent": 9, "fourth": null, "fourth_percent": 0, "nitrogen": 0}, "nominal_atomic_percent": {"Al": 29.08, "La": 6.68, "O": 60.71, "Si": 3.54}, "method": "One cell of this glass, which learned potentials quenched from the melt and DFT then relaxed. One cell's values scatter about the glass's. Springs kept the hot anions from pairing. So fast a quench leaves more disorder than a real glass has, and the composition may really crystallise or unmix. VASP then calculated the cells in r²SCAN+rVV10 at one k-point, without spin. A cell counts as relaxed if no force is over 0.15 eV/Å. A learned potential proposes how the ions follow a strain or a field, and directions in which it slides are pinned. That can leave one cell's modulus a fifth too high. The moduli are Voigt's averages, an upper bound. Neighbours are counted within 1.32 times the cation's usual distance to its three nearest anions, and their means are over the cations. The mean bond length averages each kind of bond's median. The formation energy is from the elements' crystals and molecules, whose runs had their own cutoff and k-meshes, with no correction. The electrons' responses are plain r²SCAN's. The spectrum is of independent electrons on a finer mesh, with the empty bands raised by HSE06's shift. Tauc's line is fitted where α is 30,000 to 200,000 per cm, and no gap is given where it ends well below the cells' lowest transitions. The index is at 633 nm, from ε∞ in a finite field, with that spectrum's dispersion.", "check_against_measurements": {"summary": "Against measurements on dense films and bulk glasses of oxides and oxynitrides, this method's mean error, and its root-mean-square error in a change, were: density 1% low and 5% (45 cases); Young's modulus 18% low and 21% (29 cases); index 1% high and 3% (34 cases); dielectric constant κ 3% low and 37% (76 cases); Tauc gap 13% low and 23% (31 cases, and 1 with no value). Over amorphous materials of all sorts, they were 1% high and 2% for 50 bond lengths, and 1% high and 13% for 53 coordination numbers. No formation energy or thermal conductivity was compared.", "properties": {"density": {"bar": "met", "least_change_taken_as_resolved": "12%"}, "Young's modulus": {"bar": "missed, with an error in a change of 21% (23% among films), against a bar of 11% and 64% for predicting no change", "least_change_taken_as_resolved": "26%"}, "refractive index": {"bar": "missed, with an error in a change of 4.1% among films, against a bar of 3.5% and 19% for predicting no change", "least_change_taken_as_resolved": "7%"}, "dielectric constant κ": {"bar": "missed, with an error in a change of 37% (45% among films), against a bar of 15% and 90% for predicting no change", "least_change_taken_as_resolved": "57%"}, "Tauc gap": {"bar": "missed, with an error in a change of 23%, against a bar of 9% and 39% for predicting no change", "least_change_taken_as_resolved": "26%"}, "mean bond length": {"bar": "missed, with an error in a change of 2.7% among films, against a bar of 2% and 22% for predicting no change", "least_change_taken_as_resolved": "4%"}, "mean coordination number": {"bar": "missed, with an error in a change of 13% (15% among films), against a bar of 10% and 69% for predicting no change", "least_change_taken_as_resolved": "17%"}}}, "atoms_in_the_cell": {"Al": 29, "La": 7, "O": 60, "Si": 3}, "density_g_per_cm3": 3.875, "youngs_modulus_gpa": 134.85, "mean_coordination": 5.026, "mean_bond_length_angstrom": 1.969, "formation_energy_ev_per_atom": -3.322, "bulk_modulus_gpa": 113.237, "shear_modulus_gpa": 51.805, "failures": [], "structure_from_the_learned_potential": {"cubic_cell_side_angstrom": 10.625, "positions_angstrom": {"Al": [[1.524, 2.562, 9.808], [2.138, 8.599, 0.511], [8.18, 1.741, 5.832], [4.538, 3.176, 0.561], [4.013, 3.833, 8.371], [3.783, 8.974, 3.42], [9.835, 3.292, 0.527], [1.167, 9.342, 3.63], [8.165, 2.113, 2.954], [0.825, 10.562, 9.05], [8.725, 5.926, 2.118], [7.58, 4.608, 10.355], [5.26, 0.894, 6.678], [5.972, 6.3, 7.803], [3.765, 0.257, 9.204], [10.565, 10.41, 6.439], [1.963, 5.157, 6.105], [9.316, 1.906, 8.699], [4.807, 10.475, 0.974], [2.593, 0.105, 6.133], [0.336, 7.439, 5.357], [10.262, 3.892, 7.143], [6.238, 4.859, 2.701], [4.489, 6.296, 4.831], [6.269, 1.99, 9.245], [3.384, 4.666, 3.11], [8.739, 6.688, 8.213], [10.161, 0.471, 1.197], [9.877, 8.322, 0.48]], "La": [[4.974, 6.774, 0.151], [0.735, 2.485, 3.923], [0.827, 5.69, 9.714], [5.032, 1.872, 3.641], [3.25, 7.957, 7.728], [7.235, 9.1, 2.691], [7.266, 9.505, 9.414]], "O": [[2.879, 5.542, 4.678], [1.46, 6.824, 6.546], [2.681, 4.529, 7.533], [8.867, 7.631, 1.802], [2.698, 7.277, 9.979], [8.662, 3.17, 9.826], [6.354, 9.996, 6.862], [9.138, 4.94, 0.669], [8.354, 8.375, 7.483], [3.911, 1.143, 5.546], [4.758, 7.565, 3.656], [6.968, 3.304, 2.686], [9.031, 2.321, 4.438], [5.036, 2.323, 7.965], [4.838, 10.187, 2.778], [9.506, 6.565, 5.404], [7.377, 5.885, 9.086], [5.105, 4.846, 4.043], [4.912, 5.262, 8.784], [4.462, 1.605, 1.283], [0.963, 7.49, 3.686], [0.9, 3.712, 0.4], [8.955, 2.703, 7.077], [10.049, 0.346, 8.085], [0.403, 0.014, 2.674], [7.59, 5.957, 3.689], [10.338, 5.407, 2.813], [2.685, 9.501, 4.737], [7.294, 0.642, 2.932], [2.472, 8.898, 2.239], [0.03, 1.358, 10.334], [0.622, 4.096, 5.714], [9.585, 7.46, 9.601], [4.607, 4.522, 1.682], [7.3, 6.068, 6.553], [8.704, 10.591, 5.94], [2.231, 1.053, 9.195], [2.881, 3.024, 3.376], [4.76, 6.722, 6.47], [1.063, 0.966, 5.691], [1.461, 9.735, 7.446], [0.077, 9.155, 5.172], [7.501, 8.261, 5.052], [0.701, 7.306, 1.079], [5.397, 0.532, 9.851], [9.537, 2.12, 1.829], [7.671, 1.101, 8.797], [9.934, 5.441, 7.918], [3.475, 9.731, 10.553], [3.925, 10.364, 7.536], [2.333, 5.699, 2.119], [3.268, 3.318, 9.927], [5.96, 9.009, 0.726], [0.418, 3.058, 8.494], [6.466, 1.753, 5.678], [6.915, 5.676, 1.251], [5.546, 7.818, 8.764], [8.948, 9.907, 0.687], [0.728, 9.434, 10.431], [6.13, 3.366, 10.33]], "Si": [[7.947, 6.615, 5.168], [0.937, 6.394, 2.469], [7.703, 9.325, 6.314]]}}, "structure_relaxed_by_dft": {"cubic_cell_side_angstrom": 10.625, "positions_angstrom": {"Al": [[1.532, 2.573, 9.795], [2.137, 8.612, 0.517], [8.18, 1.745, 5.832], [4.532, 3.178, 0.561], [4.021, 3.817, 8.361], [3.783, 8.976, 3.429], [9.837, 3.277, 0.515], [1.165, 9.338, 3.641], [8.164, 2.106, 2.946], [0.824, 10.57, 9.059], [8.721, 5.923, 2.114], [7.58, 4.602, 10.353], [5.261, 0.897, 6.672], [5.972, 6.286, 7.802], [3.77, 0.273, 9.209], [10.568, 10.406, 6.446], [1.977, 5.149, 6.099], [9.316, 1.907, 8.691], [4.806, 10.475, 0.976], [2.596, 0.108, 6.137], [0.343, 7.43, 5.373], [10.259, 3.904, 7.144], [6.241, 4.859, 2.698], [4.491, 6.295, 4.827], [6.283, 1.987, 9.253], [3.381, 4.676, 3.095], [8.734, 6.692, 8.22], [10.156, 0.471, 1.2], [9.875, 8.331, 0.489]], "La": [[4.967, 6.757, 0.135], [0.734, 2.495, 3.933], [0.808, 5.698, 9.734], [5.029, 1.881, 3.638], [3.269, 7.978, 7.719], [7.221, 9.082, 2.699], [7.275, 9.501, 9.428]], "O": [[2.875, 5.549, 4.663], [1.484, 6.819, 6.554], [2.695, 4.483, 7.504], [8.869, 7.635, 1.811], [2.696, 7.29, 9.981], [8.653, 3.163, 9.82], [6.341, 9.99, 6.844], [9.139, 4.932, 0.668], [8.358, 8.377, 7.486], [3.911, 1.139, 5.535], [4.774, 7.573, 3.662], [6.97, 3.303, 2.682], [9.026, 2.319, 4.432], [5.042, 2.311, 7.974], [4.829, 10.19, 2.777], [9.514, 6.552, 5.394], [7.376, 5.872, 9.08], [5.098, 4.846, 4.03], [4.908, 5.253, 8.784], [4.46, 1.607, 1.284], [0.959, 7.489, 3.695], [0.903, 3.715, 0.392], [8.953, 2.714, 7.075], [10.057, 0.357, 8.083], [0.39, 10.619, 2.675], [7.585, 5.955, 3.688], [10.339, 5.411, 2.804], [2.687, 9.487, 4.753], [7.294, 0.631, 2.92], [2.474, 8.895, 2.246], [0.025, 1.366, 10.338], [0.618, 4.107, 5.713], [9.56, 7.47, 9.614], [4.607, 4.53, 1.672], [7.299, 6.068, 6.554], [8.707, 10.595, 5.946], [2.229, 1.059, 9.195], [2.871, 3.034, 3.356], [4.758, 6.703, 6.472], [1.063, 0.962, 5.69], [1.466, 9.741, 7.46], [0.082, 9.148, 5.189], [7.517, 8.258, 5.053], [0.698, 7.323, 1.084], [5.404, 0.531, 9.863], [9.536, 2.116, 1.826], [7.676, 1.089, 8.79], [9.937, 5.453, 7.922], [3.464, 9.749, 10.556], [3.926, 10.382, 7.538], [2.338, 5.715, 2.108], [3.272, 3.316, 9.921], [5.945, 8.995, 0.732], [0.409, 3.061, 8.493], [6.468, 1.758, 5.678], [6.92, 5.678, 1.252], [5.557, 7.807, 8.761], [8.938, 9.909, 0.684], [0.716, 9.444, 10.445], [6.13, 3.366, 10.337]], "Si": [[7.954, 6.608, 5.169], [0.937, 6.403, 2.468], [7.705, 9.327, 6.315]]}}, "run_times": ["melt and quench on the learned potential PET-MAD-S 1.6 (with VASP's single points, to correct its pressure), 6 runs (97 to 99 atoms): 4,643 to 8,400 s each on 4 vCPUs (AMD EPYC, Intel Xeon).", "r²SCAN+rVV10 relaxation in VASP, 6 runs (97 to 99 atoms): 229 to 1,163 s each on 16 vCPUs (AMD EPYC, Intel Xeon).", "r²SCAN response to a field in VASP, 4 runs (97 to 99 atoms): 953 to 1,841 s each on 16 vCPUs (AMD EPYC, Intel Xeon).", "r²SCAN+rVV10 force constants in VASP, 4 runs (97 to 99 atoms): 716 to 1,268 s each on 16 vCPUs (AMD EPYC).", "r²SCAN+rVV10 elastic constants in VASP, 6 runs (97 to 99 atoms): 774 to 1,367 s each on 16 vCPUs (AMD EPYC, Intel Xeon).", "HSE06 levels in VASP, 4 runs (97 to 99 atoms): 161 to 210 s each on 16 vCPUs (AMD EPYC, Intel Xeon).", "r²SCAN optical spectrum in VASP, 4 runs (97 to 99 atoms): 726 to 1,542 s each on 16 vCPUs (AMD EPYC)."]}